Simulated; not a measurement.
{"formula": "Na2InUCl8", "space_group": "P2/m", "property": "effective masses", "method": {"name": "r²SCAN+U without spin–orbit coupling or phonons, as the bare bands' conductivity masses, averaged over each edge's carriers at 300 K", "program": "The DFT code and BoltzTraP2 26.3.1"}, "notes": ["A carrier's mass is the harmonic mean over directions.", "The distance to the next band is the least at one k-point, among the states within 0.1 eV of the edge.", "A density-of-states mass is that of one band with both spins which would hold as many carriers.", "The moments are held in their order, which a real crystal may have lost at 300 K. Another order, even of nearly the same energy, can halve or double a heavy mass.", "Values are capped at 50 mₑ. A heavier mass is only rough, and the interpolation's noise can make it far too light.", "These masses can depend strongly on the U, and with the same U two codes differed by a quarter in one of our tests. Real carriers in such a crystal may hop as small polarons, which are left out.", "In reality an actinide's 5f bands are much changed by spin–orbit coupling and by correlation, which are left out, so the figures for any edge that is made of them are only a rough guide.", "Coordinates of k are in the reciprocal axes of the conventional cell.", "The remaining notes are on the crystal's structure and ground state.", "The ground state's moments on uranium are the spins alone, without the orbital moments that spin–orbit coupling brings. The real moments on uranium, and their order, may be quite different, or they may vanish.", "In our tests on UO₂, CeO₂ and CeF₃, the gap in r²SCAN+U was about 1 to 3 eV too narrow (against the measured gaps in Chen and Kaltsoyannis, J. Phys. Chem. C 126, 11426, 2022; Lukens et al., Chemical Science, 2023; and Itoh et al., Journal of Luminescence, 2009).", "With spin–orbit coupling a gap in r²SCAN+U is usually too narrow, so it needn't be nearer the real one than the gap without.", "r²SCAN+U can choose the wrong magnetic order, or give one to a crystal that really has none."], "caution": "Some of these results are doubtful; see the notes after them.", "structure": {"cell": {"a": 6.271, "b": 8.212, "c": 6.45, "beta": 92.72}, "sites": [["Na", "2i", 0, 0.2412, 0], ["In", "1g", 0.5, 0, 0.5], ["U", "1h", 0.5, 0.5, 0.5], ["Cl", "2m", 0.2563, 0, 0.1883], ["Cl", "2n", 0.2305, 0.5, 0.1595], ["Cl", "4o", 0.2769, 0.2312, 0.6571]], "relaxed_in": "r²SCAN+U (U = 1 eV on uranium)", "starting_structure": "a calculated one from the Alexandria database"}, "values": {"electron_mass_mₑ": 0.8, "electron_masses_by_direction_mₑ": {"along b": 0.54, "at 3° from [101]": 0.73, "along [10−1]": 1.9}, "electron_density_of_states_mass_mₑ": 0.53, "effective_density_of_conduction_states_at_300_K_per_cm3": 9.7e+18, "conduction_bottom_at": "Γ", "distance_to_the_next_conduction_band_of_its_spin_eV": 1.68, "distance_to_the_conduction_bottom_of_the_other_spin_eV": 0.12, "hole_mass_mₑ": "over 50", "hole_masses_by_direction_mₑ": {"along b": "over 50", "at 15° from [101]": "over 50", "at 16° from [10−1]": "over 50"}, "hole_density_of_states_mass_mₑ": 23, "effective_density_of_valence_states_at_300_K_per_cm3": 2.8e+21, "valence_top_at": "zone-boundary point k = (0, 0.5, 0)", "distance_to_the_next_valence_band_of_its_spin_eV": 0.0, "distance_to_the_valence_top_of_the_other_spin_eV": 2.81}, "ground_state": {"method": "r²SCAN+U", "program": "dft", "energy_above_hull_meV_per_atom": 53, "magnetic_order": "ferromagnetic", "kind_of_order_is_decided_in_this_method": false}, "notes_on_the_results": {"notes": ["The valence band comes within 0.02 eV of its top at Γ too.", "Holes, whose edge lies at the zone-boundary point k = (0, 0.5, 0): 53 mₑ along b, 110 at 15° from [101] and 180 at 16° from [10−1], with a harmonic mean of 89. Their band comes within 0.02 eV of that edge at Γ, where the gap counts as direct. Their density-of-states mass, that of one band with both spins which would hold as many carriers as all their valleys do, is 23.4 mₑ. At the edge's own wavevector, the next band of its spin lies 0.06 eV lower. Among the states within 0.1 eV of the edge, that vertical distance falls to zero. The other spin's edge lies about 2.81 eV lower.", "The gap of these bands, 0.88 eV, is well under HSE06's, 1.47, so their edges may be other states than the real ones, or have other shapes.", "A check of the slopes at some points suggests that the interpolation makes the holes about 11% too heavy.", "The remaining notes are on the crystal's structure and ground state.", "The crystal's relaxation moved far from the starting structure.", "The magnetic order is undecided, since the lowest states are too close to rank with confidence.", "The gap depends on the order: in r²SCAN+U and on the same k-points, another state, with opposed spins and no net moment, has a gap that is 0.05 eV wider."], "on_the_method": {"known_error": "We have no test on magnets or on bands as narrow as its holes', whose masses depend strongly on the functional and the U, and whose real carriers often hop as small polarons."}}, "run_times": {"this_property": ["r²SCAN+U single point with band energies, 5 runs (12 atoms, 128 k-points, spin-polarised): from 37 s (bands at 58 k-points) to 80 s (bands at 320 k-points) on 16 vCPUs (Intel Xeon), summing to 5.1 min.", "BoltzTraP2, band interpolation and Boltzmann transport (12 atoms, 5 bands, 395 irreducible k-points): 4 s on 4 vCPUs (AMD EPYC).", "Together these used 82 vCPU-minutes."]}}